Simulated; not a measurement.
{"formula": "ZrNb2Mo", "space_group": "Immm", "property": "orbital make-up of the electronic states", "method": {"name": "r²SCAN, with Löwdin's projections of the states", "program": "our DFT code", "known_error": "In our tests on 61 crystals, our DFT code and VASP agreed within 0.05 eV on a centre and 1 point on a share nine times in ten, but another choice of orbitals often changes a share by 10 to 60% of itself, and typically moves a centre by 0.1 eV, or by 0.3 for an early metal's d and 0.7 for a metal's p."}, "notes": ["Our DFT code projects the states on free atoms' orbitals, made orthogonal by Löwdin's method, and our own script averages over energy, so counts and shares are approximate.", "A shell's centre is the mean energy of the middle 80% of its filled states, over all its element's atoms, and its marks are the means around their 10% and 90% points. Its count includes its share of the bonds, so a formally empty shell has one too.", "Energies are from the Fermi level, and states are counted down to −17 eV. A shell may have gaps between its marks, so its centre is a mean and needn't be a level. Weight in a distant band can pull a mark far out, and the centre too.", "Densities of states are of both spins, and are converged to about 5%, except beside narrow peaks and in dips. Those at the Fermi level are averaged over about 0.1 eV, so beside a steep edge they take in its tail.", "The rest of the states lies in shells that aren't named, such as most elements' outer s, or in no orbital, as between the atoms. Most metals' empty p shells aren't projected on, so their neighbours' counts and shares take in part of that weight."], "values": {"filled_shells": {"Zr 4d": {"electrons_per_atom": 3.0, "centre_eV": -1.7, "lower_mark_eV": -3.3, "upper_mark_eV": -0.3}, "Nb 4d": {"electrons_per_atom": 4.2, "centre_eV": -1.7, "lower_mark_eV": -3.3, "upper_mark_eV": -0.3}, "Mo 4d": {"electrons_per_atom": 5.4, "centre_eV": -1.74, "lower_mark_eV": -3.2, "upper_mark_eV": -0.5}}, "states_at_the_fermi_level_per_eV_per_atom": 1.07, "mean_states_per_eV_per_atom_in_ranges_from_the_fermi_level": {"−1.5 to 0 eV": 1.42, "−0.3 to 0 eV": 1.34, "0 to 0.3 eV": 0.93, "0 to 1.5 eV": 0.64}, "shares_at_the_fermi_level_percent": {"Nb 4d": 49, "Mo 4d": 19, "Zr 4d": 18, "the rest": 14}, "states_at_the_fermi_level_per_eV_per_atom_of_its_element": {"Zr 4d": 0.75, "Nb 4d": 1.05, "Mo 4d": 0.82}}, "structure": {"cell": {"a": 3.294, "b": 4.748, "c": 9.44}, "sites": [["Zr", "2a", 0, 0, 0], ["Nb", "4j", 0.5, 0, 0.2679], ["Mo", "2c", 0.5, 0.5, 0]], "relaxed_in": "r²SCAN", "starting_structure": "a calculated one from the Alexandria database"}, "ground_state": {"method": "r²SCAN", "program": "our DFT code", "energy_above_hull_meV_per_atom": 61, "magnetic_order": "none"}, "notes_on_the_results": {"notes": ["Within 1.5 eV of the Fermi level the density of states, per eV and atom and averaged over about 0.1 eV, is highest (1.87) at −1.40 eV. It stays above half of that from −1.88 to +0.13 eV, which reaches beyond those 1.5 eV. Within 1.5 eV of the Fermi level it is lowest (0.50) at +1.25 eV."]}, "run_times": {"this_property": ["Our DFT code, r²SCAN single point with density of states (4 atoms, 11×11×11 k-mesh, 21×21×21 k-mesh for the density of states): 18 s on 16 vCPUs (AMD EPYC)."]}}